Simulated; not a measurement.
{"formula": "Li2B4O7", "space_group": "I4_1cd", "property": "shifts of the vibrations at Γ with pressure", "method": {"name": "harmonic modes at Γ, from force constants by perturbation theory in r²SCAN, in cells with 2% less and more volume, with the shape and atoms relaxed", "program": "The DFT code, with our own scripts for the modes and their slopes", "known_error": "In our tests on 14 insulators without moments, half of 62 measured slopes, all under 10 cm⁻¹ per GPa, were met within 0.4, and nine in ten within 1.1."}, "notes": ["A Grüneisen parameter is −d ln ν/d ln V, and a slope is that times the frequency over the bulk modulus, both at zero pressure and 0 K.", "In our tests, two codes' Grüneisen parameters differed by up to 0.15 for lines above 170 cm⁻¹, and mostly by up to 0.4 for those from 90 to 150, and none under 90 was compared. For a line near 90 cm⁻¹ that pressure softens fast, they were −5.9 and −4.4.", "Polar modes are taken at their transverse frequencies.", "The remaining notes are on the crystal's structure and ground state.", "The gap in r²SCAN is typically 20 to 30% too narrow, by our tests."], "caution": "The crystal's structure or ground state is in some doubt; see the notes after the results.", "values": {"highest_mode_slope_cm-1_per_GPa": 8.5, "highest_mode_gruneisen_parameter": 0.21, "least_gruneisen_parameter_of_modes_from_50_cm-1": -3.21, "modes": [{"frequency_cm-1": 100, "symmetry": "B2", "allowed_in": "Raman", "gruneisen_parameter": 2.5, "slope_cm-1_per_GPa": 6.6, "kinetic_energy_and_motion": "O 70%, B 28%"}, {"frequency_cm-1": 111, "symmetry": "E", "allowed_in": "Raman and infrared", "gruneisen_parameter": 0.1, "slope_cm-1_per_GPa": 0.3, "kinetic_energy_and_motion": "O 75%, B 18%"}, {"frequency_cm-1": 132, "symmetry": "E", "allowed_in": "Raman and infrared", "gruneisen_parameter": -0.7, "slope_cm-1_per_GPa": -2.6, "kinetic_energy_and_motion": "O 75%"}, {"frequency_cm-1": 139, "symmetry": "E", "allowed_in": "Raman and infrared", "gruneisen_parameter": 0.3, "slope_cm-1_per_GPa": 1.2, "kinetic_energy_and_motion": "O 70%, B 24%"}, {"frequency_cm-1": 164, "symmetry": "A2", "allowed_in": "neither Raman nor infrared", "gruneisen_parameter": -0.9, "slope_cm-1_per_GPa": -4.1, "kinetic_energy_and_motion": "O 68%, Li 29%"}, {"frequency_cm-1": 167, "symmetry": "A1", "allowed_in": "Raman and infrared", "gruneisen_parameter": 0.0, "slope_cm-1_per_GPa": 0.1, "kinetic_energy_and_motion": "O 61%, Li 27%"}, {"frequency_cm-1": 168, "symmetry": "E", "allowed_in": "Raman and infrared", "gruneisen_parameter": -0.7, "slope_cm-1_per_GPa": -3.2, "kinetic_energy_and_motion": "O 70%, Li 16%"}, {"frequency_cm-1": 169, "symmetry": "B1", "allowed_in": "Raman", "gruneisen_parameter": -2.1, "slope_cm-1_per_GPa": -9.5, "kinetic_energy_and_motion": "O 78%, Li 18%"}, {"frequency_cm-1": 190, "symmetry": "E", "allowed_in": "Raman and infrared", "gruneisen_parameter": 0.92, "slope_cm-1_per_GPa": 4.6, "kinetic_energy_and_motion": "O 80%, B 18%"}, {"frequency_cm-1": 208, "symmetry": "B2", "allowed_in": "Raman", "gruneisen_parameter": -0.04, "slope_cm-1_per_GPa": -0.2, "kinetic_energy_and_motion": "O 75%, Li 17%"}, {"frequency_cm-1": 211, "symmetry": "E", "allowed_in": "Raman and infrared", "gruneisen_parameter": -3.21, "slope_cm-1_per_GPa": -17.8, "kinetic_energy_and_motion": "Li 77%, O 21%"}, {"frequency_cm-1": 211, "symmetry": "A2", "allowed_in": "neither Raman nor infrared", "gruneisen_parameter": -0.04, "slope_cm-1_per_GPa": -0.2, "kinetic_energy_and_motion": "O 85%"}, {"frequency_cm-1": 213, "symmetry": "A1", "allowed_in": "Raman and infrared", "gruneisen_parameter": -1.29, "slope_cm-1_per_GPa": -7.3, "kinetic_energy_and_motion": "Li 59%, O 39%"}, {"frequency_cm-1": 235, "symmetry": "B2", "allowed_in": "Raman", "gruneisen_parameter": -3.17, "slope_cm-1_per_GPa": -19.7, "kinetic_energy_and_motion": "Li 78%, O 20%"}, {"frequency_cm-1": 235, "symmetry": "E", "allowed_in": "Raman and infrared", "gruneisen_parameter": -2.34, "slope_cm-1_per_GPa": -14.5, "kinetic_energy_and_motion": "Li 74%, O 23%"}, {"frequency_cm-1": 239, "symmetry": "A2", "allowed_in": "neither Raman nor infrared", "gruneisen_parameter": -0.93, "slope_cm-1_per_GPa": -5.8, "kinetic_energy_and_motion": "Li 54%, O 38%"}, {"frequency_cm-1": 243, "symmetry": "B1", "allowed_in": "Raman", "gruneisen_parameter": 0.22, "slope_cm-1_per_GPa": 1.4, "kinetic_energy_and_motion": "O 80%, B 17%"}, {"frequency_cm-1": 257, "symmetry": "B1", "allowed_in": "Raman", "gruneisen_parameter": -2.08, "slope_cm-1_per_GPa": -14.1, "kinetic_energy_and_motion": "Li 82%"}, {"frequency_cm-1": 272, "symmetry": "A1", "allowed_in": "Raman and infrared", "gruneisen_parameter": 0.0, "slope_cm-1_per_GPa": 0.0, "kinetic_energy_and_motion": "O 45%, Li 43%"}, {"frequency_cm-1": 282, "symmetry": "B2", "allowed_in": "Raman", "gruneisen_parameter": 0.21, "slope_cm-1_per_GPa": 1.6, "kinetic_energy_and_motion": "O 60%, Li 22%, B 18%"}, {"frequency_cm-1": 286, "symmetry": "A2", "allowed_in": "neither Raman nor infrared", "gruneisen_parameter": -0.53, "slope_cm-1_per_GPa": -4.0, "kinetic_energy_and_motion": "O 59%, Li 24%, B 18%"}, {"frequency_cm-1": 287, "symmetry": "E", "allowed_in": "Raman and infrared", "gruneisen_parameter": 0.28, "slope_cm-1_per_GPa": 2.1, "kinetic_energy_and_motion": "O 76%, Li 15%"}, {"frequency_cm-1": 301, "symmetry": "B1", "allowed_in": "Raman", "gruneisen_parameter": 0.58, "slope_cm-1_per_GPa": 4.6, "kinetic_energy_and_motion": "O 75%, B 20%"}, {"frequency_cm-1": 305, "symmetry": "A1", "allowed_in": "Raman and infrared", "gruneisen_parameter": -0.12, "slope_cm-1_per_GPa": -1.0, "kinetic_energy_and_motion": "O 94%"}, {"frequency_cm-1": 320, "symmetry": "E", "allowed_in": "Raman and infrared", "gruneisen_parameter": 0.31, "slope_cm-1_per_GPa": 2.6, "kinetic_energy_and_motion": "O 70%, B 17%"}, {"frequency_cm-1": 329, "symmetry": "B1", "allowed_in": "Raman", "gruneisen_parameter": 0.4, "slope_cm-1_per_GPa": 3.4, "kinetic_energy_and_motion": "O 51%, Li 34%, B 16%"}, {"frequency_cm-1": 330, "symmetry": "E", "allowed_in": "Raman and infrared", "gruneisen_parameter": -0.06, "slope_cm-1_per_GPa": -0.5, "kinetic_energy_and_motion": "O 62%, Li 35%"}, {"frequency_cm-1": 347, "symmetry": "B2", "allowed_in": "Raman", "gruneisen_parameter": 1.08, "slope_cm-1_per_GPa": 9.8, "kinetic_energy_and_motion": "O 89%"}, {"frequency_cm-1": 357, "symmetry": "A2", "allowed_in": "neither Raman nor infrared", "gruneisen_parameter": 0.76, "slope_cm-1_per_GPa": 7.1, "kinetic_energy_and_motion": "Li 62%, O 31%"}, {"frequency_cm-1": 364, "symmetry": "E", "allowed_in": "Raman and infrared", "gruneisen_parameter": 0.05, "slope_cm-1_per_GPa": 0.5, "kinetic_energy_and_motion": "O 50%, Li 46%"}, {"frequency_cm-1": 364, "symmetry": "B1", "allowed_in": "Raman", "gruneisen_parameter": -0.13, "slope_cm-1_per_GPa": -1.2, "kinetic_energy_and_motion": "Li 65%, O 30%"}, {"frequency_cm-1": 364, "symmetry": "A1", "allowed_in": "Raman and infrared", "gruneisen_parameter": 0.0, "slope_cm-1_per_GPa": 0.1, "kinetic_energy_and_motion": "Li 54%, O 36%"}, {"frequency_cm-1": 369, "symmetry": "A2", "allowed_in": "neither Raman nor infrared", "gruneisen_parameter": 0.28, "slope_cm-1_per_GPa": 2.8, "kinetic_energy_and_motion": "Li 44%, O 40%, B 16%"}, {"frequency_cm-1": 375, "symmetry": "B2", "allowed_in": "Raman", "gruneisen_parameter": -0.27, "slope_cm-1_per_GPa": -2.7, "kinetic_energy_and_motion": "Li 63%, O 30%"}, {"frequency_cm-1": 378, "symmetry": "E", "allowed_in": "Raman and infrared", "gruneisen_parameter": 0.03, "slope_cm-1_per_GPa": 0.3, "kinetic_energy_and_motion": "Li 78%, O 20%"}, {"frequency_cm-1": 381, "symmetry": "E", "allowed_in": "Raman and infrared", "gruneisen_parameter": 0.7, "slope_cm-1_per_GPa": 7.1, "kinetic_energy_and_motion": "O 51%, Li 42%"}, {"frequency_cm-1": 389, "symmetry": "A1", "allowed_in": "Raman and infrared", "gruneisen_parameter": 0.69, "slope_cm-1_per_GPa": 7.0, "kinetic_energy_and_motion": "Li 59%, O 33%"}, {"frequency_cm-1": 399, "symmetry": "A2", "allowed_in": "neither Raman nor infrared", "gruneisen_parameter": 0.17, "slope_cm-1_per_GPa": 1.8, "kinetic_energy_and_motion": "Li 48%, O 46%"}, {"frequency_cm-1": 416, "symmetry": "B2", "allowed_in": "Raman", "gruneisen_parameter": 0.03, "slope_cm-1_per_GPa": 0.4, "kinetic_energy_and_motion": "O 81%"}, {"frequency_cm-1": 424, "symmetry": "E", "allowed_in": "Raman and infrared", "gruneisen_parameter": 0.74, "slope_cm-1_per_GPa": 8.3, "kinetic_energy_and_motion": "Li 73%, O 24%"}, {"frequency_cm-1": 428, "symmetry": "B1", "allowed_in": "Raman", "gruneisen_parameter": 0.95, "slope_cm-1_per_GPa": 10.8, "kinetic_energy_and_motion": "O 44%, Li 43%"}, {"frequency_cm-1": 429, "symmetry": "A1", "allowed_in": "Raman and infrared", "gruneisen_parameter": 0.27, "slope_cm-1_per_GPa": 3.0, "kinetic_energy_and_motion": "O 57%, Li 28%"}, {"frequency_cm-1": 433, "symmetry": "E", "allowed_in": "Raman and infrared", "gruneisen_parameter": 0.68, "slope_cm-1_per_GPa": 7.8, "kinetic_energy_and_motion": "Li 57%, O 40%"}, {"frequency_cm-1": 447, "symmetry": "B2", "allowed_in": "Raman", "gruneisen_parameter": 0.45, "slope_cm-1_per_GPa": 5.3, "kinetic_energy_and_motion": "Li 71%, O 19%"}, {"frequency_cm-1": 464, "symmetry": "A2", "allowed_in": "neither Raman nor infrared", "gruneisen_parameter": 0.41, "slope_cm-1_per_GPa": 5.1, "kinetic_energy_and_motion": "O 73%, B 15%"}, {"frequency_cm-1": 467, "symmetry": "E", "allowed_in": "Raman and infrared", "gruneisen_parameter": 0.07, "slope_cm-1_per_GPa": 0.8, "kinetic_energy_and_motion": "O 78%, Li 16%"}, {"frequency_cm-1": 482, "symmetry": "B1", "allowed_in": "Raman", "gruneisen_parameter": 0.03, "slope_cm-1_per_GPa": 0.3, "kinetic_energy_and_motion": "O 61%, Li 31%"}, {"frequency_cm-1": 493, "symmetry": "B2", "allowed_in": "Raman", "gruneisen_parameter": 0.32, "slope_cm-1_per_GPa": 4.2, "kinetic_energy_and_motion": "O 73%, B 16%"}, {"frequency_cm-1": 498, "symmetry": "A1", "allowed_in": "Raman and infrared", "gruneisen_parameter": 0.28, "slope_cm-1_per_GPa": 3.7, "kinetic_energy_and_motion": "O 69%, B 18%"}, {"frequency_cm-1": 510, "symmetry": "A1", "allowed_in": "Raman and infrared", "gruneisen_parameter": 0.11, "slope_cm-1_per_GPa": 1.5, "kinetic_energy_and_motion": "O 75%, B 21%"}, {"frequency_cm-1": 515, "symmetry": "E", "allowed_in": "Raman and infrared", "gruneisen_parameter": 0.14, "slope_cm-1_per_GPa": 1.9, "kinetic_energy_and_motion": "O 75%, B 21%"}, {"frequency_cm-1": 518, "symmetry": "B2", "allowed_in": "Raman", "gruneisen_parameter": 0.17, "slope_cm-1_per_GPa": 2.4, "kinetic_energy_and_motion": "O 63%, Li 20%, B 17%"}, {"frequency_cm-1": 519, "symmetry": "E", "allowed_in": "Raman and infrared", "gruneisen_parameter": 0.32, "slope_cm-1_per_GPa": 4.4, "kinetic_energy_and_motion": "O 79%"}, {"frequency_cm-1": 523, "symmetry": "B1", "allowed_in": "Raman", "gruneisen_parameter": 0.35, "slope_cm-1_per_GPa": 4.9, "kinetic_energy_and_motion": "O 71%, B 20%"}, {"frequency_cm-1": 528, "symmetry": "A2", "allowed_in": "neither Raman nor infrared", "gruneisen_parameter": 0.34, "slope_cm-1_per_GPa": 4.7, "kinetic_energy_and_motion": "O 66%, Li 20%"}, {"frequency_cm-1": 544, "symmetry": "A2", "allowed_in": "neither Raman nor infrared", "gruneisen_parameter": -0.11, "slope_cm-1_per_GPa": -1.5, "kinetic_energy_and_motion": "O 75%, B 25%"}, {"frequency_cm-1": 550, "symmetry": "B1", "allowed_in": "Raman", "gruneisen_parameter": -0.03, "slope_cm-1_per_GPa": -0.5, "kinetic_energy_and_motion": "O 74%, B 19%"}, {"frequency_cm-1": 552, "symmetry": "E", "allowed_in": "Raman and infrared", "gruneisen_parameter": 0.16, "slope_cm-1_per_GPa": 2.3, "kinetic_energy_and_motion": "O 75%, B 23%"}, {"frequency_cm-1": 598, "symmetry": "E", "allowed_in": "Raman and infrared", "gruneisen_parameter": 0.1, "slope_cm-1_per_GPa": 1.5, "kinetic_energy_and_motion": "O 60%, B 40%"}, {"frequency_cm-1": 660, "symmetry": "E", "allowed_in": "Raman and infrared", "gruneisen_parameter": 0.08, "slope_cm-1_per_GPa": 1.4, "kinetic_energy_and_motion": "O 63%, B 36%"}, {"frequency_cm-1": 664, "symmetry": "A2", "allowed_in": "neither Raman nor infrared", "gruneisen_parameter": -0.05, "slope_cm-1_per_GPa": -0.9, "kinetic_energy_and_motion": "B 52%, O 48%"}, {"frequency_cm-1": 668, "symmetry": "E", "allowed_in": "Raman and infrared", "gruneisen_parameter": 0.06, "slope_cm-1_per_GPa": 1.0, "kinetic_energy_and_motion": "O 69%, B 29%"}, {"frequency_cm-1": 672, "symmetry": "B1", "allowed_in": "Raman", "gruneisen_parameter": 0.02, "slope_cm-1_per_GPa": 0.4, "kinetic_energy_and_motion": "O 53%, B 46%"}, {"frequency_cm-1": 683, "symmetry": "E", "allowed_in": "Raman and infrared", "gruneisen_parameter": -0.14, "slope_cm-1_per_GPa": -2.5, "kinetic_energy_and_motion": "B 70%, O 30%"}, {"frequency_cm-1": 689, "symmetry": "A1", "allowed_in": "Raman and infrared", "gruneisen_parameter": -0.17, "slope_cm-1_per_GPa": -3.2, "kinetic_energy_and_motion": "B 64%, O 36%"}, {"frequency_cm-1": 707, "symmetry": "A2", "allowed_in": "neither Raman nor infrared", "gruneisen_parameter": -0.04, "slope_cm-1_per_GPa": -0.8, "kinetic_energy_and_motion": "B 58%, O 42%"}, {"frequency_cm-1": 708, "symmetry": "E", "allowed_in": "Raman and infrared", "gruneisen_parameter": 0.02, "slope_cm-1_per_GPa": 0.5, "kinetic_energy_and_motion": "B 54%, O 45%"}, {"frequency_cm-1": 713, "symmetry": "B2", "allowed_in": "Raman", "gruneisen_parameter": -0.14, "slope_cm-1_per_GPa": -2.6, "kinetic_energy_and_motion": "B 65%, O 34%"}, {"frequency_cm-1": 720, "symmetry": "E", "allowed_in": "Raman and infrared", "gruneisen_parameter": 0.09, "slope_cm-1_per_GPa": 1.7, "kinetic_energy_and_motion": "O 84%"}, {"frequency_cm-1": 725, "symmetry": "A1", "allowed_in": "Raman and infrared", "gruneisen_parameter": 0.25, "slope_cm-1_per_GPa": 4.8, "kinetic_energy_and_motion": "O 67%, B 32%"}, {"frequency_cm-1": 727, "symmetry": "B2", "allowed_in": "Raman", "gruneisen_parameter": 0.28, "slope_cm-1_per_GPa": 5.5, "kinetic_energy_and_motion": "O 61%, B 37%"}, {"frequency_cm-1": 731, "symmetry": "B1", "allowed_in": "Raman", "gruneisen_parameter": 0.03, "slope_cm-1_per_GPa": 0.5, "kinetic_energy_and_motion": "B 60%, O 40%"}, {"frequency_cm-1": 760, "symmetry": "E", "allowed_in": "Raman and infrared", "gruneisen_parameter": 0.35, "slope_cm-1_per_GPa": 7.0, "kinetic_energy_and_motion": "O 80%, B 20%"}, {"frequency_cm-1": 776, "symmetry": "A2", "allowed_in": "neither Raman nor infrared", "gruneisen_parameter": 0.28, "slope_cm-1_per_GPa": 5.7, "kinetic_energy_and_motion": "O 89%"}, {"frequency_cm-1": 777, "symmetry": "A1", "allowed_in": "Raman and infrared", "gruneisen_parameter": 0.26, "slope_cm-1_per_GPa": 5.4, "kinetic_energy_and_motion": "O 90%"}, {"frequency_cm-1": 777, "symmetry": "B2", "allowed_in": "Raman", "gruneisen_parameter": 0.29, "slope_cm-1_per_GPa": 5.9, "kinetic_energy_and_motion": "O 92%"}, {"frequency_cm-1": 778, "symmetry": "B1", "allowed_in": "Raman", "gruneisen_parameter": 0.26, "slope_cm-1_per_GPa": 5.4, "kinetic_energy_and_motion": "O 89%"}, {"frequency_cm-1": 812, "symmetry": "E", "allowed_in": "Raman and infrared", "gruneisen_parameter": 0.09, "slope_cm-1_per_GPa": 2.0, "kinetic_energy_and_motion": "O 73%, B 27%"}, {"frequency_cm-1": 840, "symmetry": "A1", "allowed_in": "Raman and infrared", "gruneisen_parameter": 0.41, "slope_cm-1_per_GPa": 9.0, "kinetic_energy_and_motion": "B 62%, O 37%; stretches B–O"}, {"frequency_cm-1": 848, "symmetry": "B2", "allowed_in": "Raman", "gruneisen_parameter": 0.42, "slope_cm-1_per_GPa": 9.4, "kinetic_energy_and_motion": "B 61%, O 38%; stretches B–O"}, {"frequency_cm-1": 864, "symmetry": "E", "allowed_in": "Raman and infrared", "gruneisen_parameter": 0.6, "slope_cm-1_per_GPa": 13.7, "kinetic_energy_and_motion": "B 71%, O 28%; stretches B–O"}, {"frequency_cm-1": 871, "symmetry": "E", "allowed_in": "Raman and infrared", "gruneisen_parameter": 0.38, "slope_cm-1_per_GPa": 8.7, "kinetic_energy_and_motion": "B 59%, O 41%; stretches B–O"}, {"frequency_cm-1": 876, "symmetry": "B1", "allowed_in": "Raman", "gruneisen_parameter": 0.35, "slope_cm-1_per_GPa": 8.0, "kinetic_energy_and_motion": "O 57%, B 42%; stretches B–O"}, {"frequency_cm-1": 877, "symmetry": "A2", "allowed_in": "neither Raman nor infrared", "gruneisen_parameter": 0.28, "slope_cm-1_per_GPa": 6.6, "kinetic_energy_and_motion": "O 60%, B 40%; stretches B–O"}, {"frequency_cm-1": 913, "symmetry": "A2", "allowed_in": "neither Raman nor infrared", "gruneisen_parameter": 0.38, "slope_cm-1_per_GPa": 9.1, "kinetic_energy_and_motion": "O 65%, B 35%; stretches B–O"}, {"frequency_cm-1": 915, "symmetry": "E", "allowed_in": "Raman and infrared", "gruneisen_parameter": -0.05, "slope_cm-1_per_GPa": -1.3, "kinetic_energy_and_motion": "O 52%, B 48%; stretches B–O"}, {"frequency_cm-1": 918, "symmetry": "B1", "allowed_in": "Raman", "gruneisen_parameter": 0.45, "slope_cm-1_per_GPa": 10.8, "kinetic_energy_and_motion": "O 64%, B 35%; stretches B–O"}, {"frequency_cm-1": 932, "symmetry": "E", "allowed_in": "Raman and infrared", "gruneisen_parameter": 0.17, "slope_cm-1_per_GPa": 4.1, "kinetic_energy_and_motion": "O 54%, B 45%; stretches B–O"}, {"frequency_cm-1": 977, "symmetry": "A1", "allowed_in": "Raman and infrared", "gruneisen_parameter": 0.25, "slope_cm-1_per_GPa": 6.5, "kinetic_energy_and_motion": "B 67%, O 33%; stretches B–O"}, {"frequency_cm-1": 978, "symmetry": "E", "allowed_in": "Raman and infrared", "gruneisen_parameter": -0.1, "slope_cm-1_per_GPa": -2.6, "kinetic_energy_and_motion": "O 61%, B 39%; stretches B–O"}, {"frequency_cm-1": 989, "symmetry": "E", "allowed_in": "Raman and infrared", "gruneisen_parameter": -0.2, "slope_cm-1_per_GPa": -5.2, "kinetic_energy_and_motion": "O 67%, B 33%; stretches B–O"}, {"frequency_cm-1": 991, "symmetry": "B2", "allowed_in": "Raman", "gruneisen_parameter": 0.36, "slope_cm-1_per_GPa": 9.5, "kinetic_energy_and_motion": "B 60%, O 40%; stretches B–O"}, {"frequency_cm-1": 1044, "symmetry": "A1", "allowed_in": "Raman and infrared", "gruneisen_parameter": 0.05, "slope_cm-1_per_GPa": 1.4, "kinetic_energy_and_motion": "O 80%, B 20%; stretches B–O"}, {"frequency_cm-1": 1052, "symmetry": "B2", "allowed_in": "Raman", "gruneisen_parameter": 0.02, "slope_cm-1_per_GPa": 0.6, "kinetic_energy_and_motion": "O 77%, B 23%; stretches B–O"}, {"frequency_cm-1": 1098, "symmetry": "B1", "allowed_in": "Raman", "gruneisen_parameter": -0.11, "slope_cm-1_per_GPa": -3.2, "kinetic_energy_and_motion": "B 68%, O 31%; stretches B–O"}, {"frequency_cm-1": 1100, "symmetry": "A2", "allowed_in": "neither Raman nor infrared", "gruneisen_parameter": -0.09, "slope_cm-1_per_GPa": -2.5, "kinetic_energy_and_motion": "B 72%, O 27%; stretches B–O"}, {"frequency_cm-1": 1134, "symmetry": "E", "allowed_in": "Raman and infrared", "gruneisen_parameter": 0.14, "slope_cm-1_per_GPa": 4.1, "kinetic_energy_and_motion": "B 51%, O 48%; stretches B–O"}, {"frequency_cm-1": 1150, "symmetry": "E", "allowed_in": "Raman and infrared", "gruneisen_parameter": 0.05, "slope_cm-1_per_GPa": 1.5, "kinetic_energy_and_motion": "O 54%, B 46%; stretches B–O"}, {"frequency_cm-1": 1179, "symmetry": "A1", "allowed_in": "Raman and infrared", "gruneisen_parameter": -0.06, "slope_cm-1_per_GPa": -1.8, "kinetic_energy_and_motion": "B 64%, O 36%; stretches B–O"}, {"frequency_cm-1": 1182, "symmetry": "B1", "allowed_in": "Raman", "gruneisen_parameter": 0.02, "slope_cm-1_per_GPa": 0.7, "kinetic_energy_and_motion": "B 70%, O 30%; stretches B–O"}, {"frequency_cm-1": 1186, "symmetry": "B2", "allowed_in": "Raman", "gruneisen_parameter": -0.11, "slope_cm-1_per_GPa": -3.5, "kinetic_energy_and_motion": "B 69%, O 31%; stretches B–O"}, {"frequency_cm-1": 1218, "symmetry": "A2", "allowed_in": "neither Raman nor infrared", "gruneisen_parameter": 0.14, "slope_cm-1_per_GPa": 4.6, "kinetic_energy_and_motion": "B 64%, O 35%; stretches B–O"}, {"frequency_cm-1": 1312, "symmetry": "A1", "allowed_in": "Raman and infrared", "gruneisen_parameter": 0.22, "slope_cm-1_per_GPa": 7.7, "kinetic_energy_and_motion": "B 75%, O 25%; stretches B–O"}, {"frequency_cm-1": 1321, "symmetry": "B2", "allowed_in": "Raman", "gruneisen_parameter": 0.23, "slope_cm-1_per_GPa": 8.2, "kinetic_energy_and_motion": "B 75%, O 25%; stretches B–O"}, {"frequency_cm-1": 1339, "symmetry": "E", "allowed_in": "Raman and infrared", "gruneisen_parameter": 0.22, "slope_cm-1_per_GPa": 7.9, "kinetic_energy_and_motion": "B 76%, O 24%; stretches B–O"}, {"frequency_cm-1": 1358, "symmetry": "B1", "allowed_in": "Raman", "gruneisen_parameter": 0.31, "slope_cm-1_per_GPa": 10.9, "kinetic_energy_and_motion": "B 76%, O 24%; stretches B–O"}, {"frequency_cm-1": 1359, "symmetry": "E", "allowed_in": "Raman and infrared", "gruneisen_parameter": 0.28, "slope_cm-1_per_GPa": 10.1, "kinetic_energy_and_motion": "B 75%, O 24%; stretches B–O"}, {"frequency_cm-1": 1371, "symmetry": "A2", "allowed_in": "neither Raman nor infrared", "gruneisen_parameter": 0.22, "slope_cm-1_per_GPa": 7.9, "kinetic_energy_and_motion": "B 76%, O 24%; stretches B–O"}, {"frequency_cm-1": 1402, "symmetry": "B2", "allowed_in": "Raman", "gruneisen_parameter": 0.27, "slope_cm-1_per_GPa": 9.9, "kinetic_energy_and_motion": "B 78%, O 21%; stretches B–O"}, {"frequency_cm-1": 1405, "symmetry": "A1", "allowed_in": "Raman and infrared", "gruneisen_parameter": 0.27, "slope_cm-1_per_GPa": 10.1, "kinetic_energy_and_motion": "B 81%, O 19%; stretches B–O"}, {"frequency_cm-1": 1439, "symmetry": "E", "allowed_in": "Raman and infrared", "gruneisen_parameter": 0.18, "slope_cm-1_per_GPa": 6.7, "kinetic_energy_and_motion": "B 68%, O 31%; stretches B–O"}, {"frequency_cm-1": 1458, "symmetry": "B1", "allowed_in": "Raman", "gruneisen_parameter": 0.18, "slope_cm-1_per_GPa": 6.8, "kinetic_energy_and_motion": "B 67%, O 33%; stretches B–O"}, {"frequency_cm-1": 1470, "symmetry": "E", "allowed_in": "Raman and infrared", "gruneisen_parameter": 0.23, "slope_cm-1_per_GPa": 8.8, "kinetic_energy_and_motion": "B 70%, O 30%; stretches B–O"}, {"frequency_cm-1": 1506, "symmetry": "A2", "allowed_in": "neither Raman nor infrared", "gruneisen_parameter": 0.21, "slope_cm-1_per_GPa": 8.5, "kinetic_energy_and_motion": "B 68%, O 32%; stretches B–O"}], "bulk_modulus_GPa": 38, "percent_change_of_axes_for_1_percent_of_volume": {"a": 0.16, "c": 0.68}}, "structure": {"cell": {"a": 9.443, "c": 10.471}, "sites": [["Li", "16b", 0.1569, 0.1727, 0], ["B", "16b", 0.0521, 0.1128, 0.7409], ["B", "16b", 0.0853, 0.3317, 0.6093], ["O", "8a", 0, 0, 0.1613], ["O", "16b", 0.058, 0.3438, 0.089], ["O", "16b", 0.0689, 0.1778, 0.3134], ["O", "16b", 0.1362, 0.2193, 0.6753]], "relaxed_in": "r²SCAN", "starting_structure": "a measured one from the Crystallography Open Database"}, "ground_state": {"method": "r²SCAN", "program": "dft", "energy_above_hull_meV_per_atom": 1, "magnetic_order": "none"}, "notes_on_the_results": {"notes": ["A separate calculation of its harmonic spectrum, by frozen waves, found no imaginary mode at its own wavevectors.", "The remaining notes are on the crystal's structure and ground state.", "Learned potentials relaxed some other structures of this formula and put them higher, and DFT didn't calculate them, so one may still be lower."]}, "run_times": {"this_property": ["r²SCAN relaxation in a fixed cell, 5 runs (52 atoms, 5×5×5 k-mesh): from 27 s (2 steps) to 86 s (6 steps) on 16 vCPUs (Intel Xeon), summing to 4.3 min.", "r²SCAN DFPT Γ-point phonons with their ground state, 3 runs (52 atoms, 3×3×3 k-mesh): 2.4 to 3.0 min each on 16 vCPUs (Intel Xeon), summing to 7.8 min.", "Together these used 3.2 vCPU-hours."]}}